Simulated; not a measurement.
{"formula": "ZrFeP", "space_group": "P4/nmm", "property": "magnetic moments under pressure", "method": {"name": "r²SCAN, from cells of slightly less and more volume with the shape and atoms relaxed, at 0 K", "program": "dft", "known_error": "In our tests of r²SCAN on three strongly magnetic metals, the net moment's fall with pressure was within 12% of the measured one in two of them, but three times too small in YFe₂, and in 29 crystals whose d ln m/d ln V was 1 or more, another meta-GGA found no magnetic order in half, and typically differed by a factor of two in the rest."}, "notes": ["The remaining notes are on the crystal's structure and ground state.", "r²SCAN puts the magnetic metals Cr, Fe and Co too low in energy beside many of their compounds, so one that has been made can seem unstable, most of all where that element is among its competing phases.", "In square sheets of Fe in tetrahedra, r²SCAN gives moments that are too large, and often a gap. Real crystals with such sheets are mostly metals, with smaller moments or, as in FeSe and LiFeAs, no magnetic order.", "r²SCAN can give a metal moments that are too large, or that the real one lacks, and can choose the wrong order."], "values": {"log_moment_slope_with_log_volume": 0.91, "hydrostatic_bulk_modulus_GPa": 165}, "structure": {"origin_choice": 2, "cell": {"a": 3.622, "c": 6.759}, "sites": [["Zr", "2c", 0.25, 0.25, 0.3532], ["Fe", "2a", 0.75, 0.25, 0], ["P", "2c", 0.25, 0.25, 0.7614]], "relaxed_in": "r²SCAN", "starting_structure": "a calculated one from the Alexandria database"}, "ground_state": {"method": "r²SCAN", "program": "dft", "energy_above_hull_meV_per_atom": 8, "magnetic_order": "antiferromagnetic"}, "notes_on_the_results": {"notes": ["With 2% less and more volume (steps of 0.02 in ln V), and the shape and atoms relaxed, in the same magnetic order, the pressure changes by +3.45 and −3.15 GPa, which is a bulk modulus of 165 GPa. Each 1% of volume changes a by 0.29% and c by 0.41%.", "The integral of the spin density's size, which is 1.00 μB per atom, changes by −1.84% when squeezed and by +1.79% when stretched, so d ln m/d ln V is 0.91."]}, "run_times": {"this_property": ["r²SCAN relaxation in a fixed cell, 5 runs (12 atoms, 484 k-points, spin-polarised): from 12 s (2 steps) to 23 s (4 steps) on 16 vCPUs, summing to 87 s."]}}